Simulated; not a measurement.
{"material": "amorphous Sb₂₄Ge₆Se₇₀", "family": "infrared chalcogenide glasses", "design": {"base": "Se", "second": "Ge", "second_percent": 6, "third": "Sb", "third_percent": 24, "fourth": null, "fourth_percent": 0}, "nominal_atomic_percent": {"Ge": 6.0, "Sb": 24.0, "Se": 70.0}, "method": "One cell of this glass, which learned potentials quenched from the melt and DFT then relaxed. One cell's values scatter about the glass's. The melts were cooled under a load, which was chosen to bring six trial glasses near their measured densities. So fast a quench leaves more disorder than a real glass has, and the composition may really crystallise or unmix. VASP then calculated the cells in r²SCAN+rVV10 at one k-point, without spin. A cell counts as relaxed if no force is over 0.15 eV/Å. A learned potential proposes how the ions follow a strain or a field, and directions in which it slides are pinned. That can leave one cell's modulus a fifth too high. The moduli are Voigt's averages, an upper bound. Neighbours are counted within 0.4 Å of the sum of their covalent radii but not across four-membered rings, and their means are over the atoms. The mean bond length averages each kind of bond's median. The formation energy is from the elements' crystals and molecules, whose runs had their own cutoff and k-meshes, with no correction. The electrons' responses are plain r²SCAN's. The spectrum is of independent electrons on a finer mesh, with the empty bands raised by HSE06's shift. Tauc's line is fitted where α is 100,000 to 400,000 per cm. The index is at 1550 nm, from that spectrum alone. The index leaves out the defects' absorption, below the Tauc gap or under 0.25 eV in r²SCAN. A nearly gapless cell's index can be a fifth from the others'.", "check_against_measurements": {"summary": "Against measurements on chalcogenide films and glasses, this method's mean error, and its root-mean-square error in a change, were: density 3% low and 4% (32 cases, and 1 with no value); Young's modulus 14% low and 20% (32 cases); index 7% high and 11% (18 cases); dielectric constant κ 4% high and 24% (8 cases, and 2 with no value); Tauc gap 22% low and 29% (27 cases). Over amorphous materials of all sorts, they were 1% high and 2% for 50 bond lengths, and 1% high and 13% for 53 coordination numbers. Between like materials the Tauc gap did no better than predicting no change. There were too few cases to judge dielectric constant κ. No formation energy or thermal conductivity was compared.", "properties": {"density": {"bar": "met", "least_change_taken_as_resolved": "10%"}, "Young's modulus": {"bar": "missed, with an error in a change of 20%, against a bar of 13% and 44% for predicting no change", "least_change_taken_as_resolved": "22%"}, "refractive index": {"bar": "missed, with an error in a change of 11%, against a bar of 3.5% and 22% for predicting no change", "least_change_taken_as_resolved": "13%"}, "mean bond length": {"bar": "missed, with an error in a change of 2.7% among films, against a bar of 2% and 22% for predicting no change", "least_change_taken_as_resolved": "4%"}, "mean coordination number": {"bar": "missed, with an error in a change of 13% (15% among films), against a bar of 10% and 69% for predicting no change", "least_change_taken_as_resolved": "17%"}}, "failed": {"Tauc gap, between like materials": "an error in a change of 29%, against a bar of 9% and 24% for predicting no change"}}, "atoms_in_the_cell": {"Ge": 6, "Sb": 24, "Se": 70}, "density_g_per_cm3": 4.814, "youngs_modulus_gpa": 15.198, "mean_coordination": 2.4, "mean_bond_length_angstrom": 2.531, "formation_energy_ev_per_atom": -0.135, "bulk_modulus_gpa": 14.604, "shear_modulus_gpa": 5.728, "failures": [], "structure_from_the_learned_potential": {"cubic_cell_side_angstrom": 14.419, "positions_angstrom": {"Ge": [[8.545, 7.963, 3.201], [6.829, 0.99, 3.126], [0.094, 5.642, 0.484], [9.899, 12.326, 5.497], [1.114, 13.837, 7.095], [3.973, 0.265, 4.888]], "Sb": [[6.697, 2.886, 8.081], [11.266, 8.709, 10.991], [4.079, 6.699, 8.122], [4.332, 12.158, 7.381], [11.763, 7.676, 7.155], [6.409, 6.752, 0.513], [0.075, 1.907, 13.714], [12.182, 6.927, 3.645], [0.309, 7.171, 9.751], [13.478, 11.457, 5.205], [2.999, 13.676, 13.058], [3.53, 9.5, 10.508], [10.048, 0.653, 2.369], [7.603, 5.22, 5.4], [2.76, 7.38, 13.277], [7.843, 10.439, 7.538], [1.65, 13.154, 2.557], [11.081, 4.9, 10.244], [12.095, 13.047, 13.423], [7.393, 5.475, 11.617], [2.017, 7.703, 2.996], [6.325, 12.828, 10.692], [11.581, 0.145, 7.553], [14.174, 2.702, 8.742]], "Se": [[10.949, 5.634, 5.481], [6.093, 4.489, 13.646], [6.401, 1.064, 13.751], [4.207, 1.72, 10.358], [5.17, 9.734, 7.34], [9.288, 2.961, 8.274], [6.251, 0.637, 5.381], [1.216, 4.377, 2.198], [9.389, 11.657, 11.249], [7.57, 7.796, 5.382], [7.787, 7.685, 12.975], [7.978, 13.505, 2.244], [12.252, 4.941, 0.082], [9.623, 7.453, 9.469], [2.969, 0.882, 6.941], [5.468, 13.327, 14.001], [12.83, 2.928, 10.934], [9.914, 9.465, 14.32], [13.466, 0.628, 1.398], [13.173, 10.674, 13.383], [10.734, 11.273, 7.404], [3.828, 12.543, 3.934], [0.377, 10.933, 3.01], [13.245, 9.282, 9.242], [9.526, 4.137, 12.225], [13.326, 5.78, 8.003], [5.117, 4.621, 4.847], [1.686, 11.56, 7.311], [3.191, 1.971, 3.478], [9.114, 11.595, 13.588], [14.261, 14.117, 12.397], [10.153, 1.424, 14.197], [5.36, 8.81, 3.531], [0.332, 7.962, 0.969], [3.183, 5.661, 1.86], [2.943, 3.664, 10.458], [12.478, 6.538, 11.826], [1.982, 8.289, 7.986], [7.098, 5.47, 7.984], [6.607, 10.268, 11.181], [4.923, 1.754, 1.877], [8.521, 0.389, 12.919], [3.819, 12.648, 9.922], [11.384, 12.953, 10.915], [3.653, 9.45, 1.991], [4.2, 6.96, 11.061], [11.957, 10.073, 0.893], [6.46, 2.405, 10.62], [7.794, 11.31, 5.089], [9.675, 0.264, 5.746], [11.604, 3.806, 2.111], [12.359, 2.542, 6.915], [0.162, 0.093, 9.151], [7.265, 12.907, 8.272], [8.482, 2.642, 2.988], [14.139, 14.077, 5.207], [4.843, 10.262, 12.746], [3.724, 6.386, 5.495], [10.601, 9.007, 3.514], [7.107, 9.474, 2.032], [1.256, 5.283, 12.873], [13.291, 2.412, 2.923], [2.607, 1.576, 14.161], [1.378, 9.203, 11.978], [2.804, 4.407, 8.214], [2.175, 11.896, 0.318], [13.673, 8.301, 5.262], [9.927, 1.013, 9.436], [8.407, 5.901, 2.081], [11.427, 12.144, 3.683]]}}, "structure_relaxed_by_dft": {"cubic_cell_side_angstrom": 14.527, "positions_angstrom": {"Ge": [[8.592, 8.031, 3.299], [6.915, 1.095, 3.266], [0.113, 5.652, 0.357], [9.938, 12.408, 5.6], [1.099, 13.884, 7.084], [3.992, 0.237, 4.899]], "Sb": [[6.664, 2.958, 8.162], [11.36, 8.768, 10.871], [4.018, 6.636, 8.267], [4.328, 12.119, 7.414], [11.909, 7.675, 7.071], [6.507, 6.654, 0.597], [0.097, 1.81, 13.882], [12.239, 7.032, 3.562], [0.298, 7.18, 9.766], [13.55, 11.575, 5.144], [3.193, 13.749, 13.285], [3.575, 9.615, 10.469], [10.132, 0.659, 2.367], [7.695, 5.345, 5.582], [2.697, 7.481, 13.295], [7.979, 10.599, 7.76], [1.635, 13.25, 2.507], [11.26, 4.915, 10.191], [12.264, 13.14, 13.493], [7.562, 5.516, 11.736], [2.119, 7.704, 2.869], [6.277, 12.862, 10.834], [11.526, 0.173, 7.732], [14.297, 2.635, 8.688]], "Se": [[11.084, 5.633, 5.4], [6.266, 4.443, 13.744], [6.397, 1.042, 13.939], [4.26, 1.673, 10.408], [5.223, 9.716, 7.543], [9.279, 3.075, 8.198], [6.273, 0.537, 5.469], [1.281, 4.443, 2.085], [9.385, 11.8, 11.471], [7.558, 7.903, 5.474], [7.854, 7.68, 13.199], [7.988, 13.701, 2.329], [12.364, 4.979, 14.523], [9.737, 7.461, 9.38], [2.98, 0.794, 6.978], [5.457, 13.5, 0.066], [13.135, 3.066, 10.949], [10.009, 9.566, 14.451], [13.446, 0.627, 1.437], [13.253, 10.735, 13.46], [10.74, 11.347, 7.538], [3.808, 12.64, 3.905], [0.342, 11.025, 2.973], [13.399, 9.309, 9.169], [9.735, 4.201, 12.225], [13.499, 5.799, 7.941], [5.202, 4.674, 4.976], [1.679, 11.597, 7.29], [3.263, 2.05, 3.584], [9.156, 11.697, 13.814], [14.39, 14.228, 12.411], [10.089, 1.534, 14.367], [5.373, 8.867, 3.506], [0.542, 8.01, 0.733], [3.299, 5.672, 1.727], [2.926, 3.575, 10.636], [12.603, 6.645, 11.756], [2.041, 8.319, 8.035], [6.932, 5.612, 8.146], [6.657, 10.306, 11.278], [5.085, 2.094, 2.064], [8.518, 0.378, 13.092], [3.795, 12.671, 9.931], [11.346, 13.152, 11.06], [3.672, 9.57, 1.957], [4.413, 7.086, 10.984], [12.08, 10.189, 0.894], [6.513, 2.37, 10.681], [7.82, 11.358, 5.265], [9.665, 0.226, 5.904], [11.739, 3.933, 2.065], [12.381, 2.507, 6.957], [0.119, 0.04, 9.14], [7.309, 13.061, 8.473], [8.64, 2.671, 3.193], [14.219, 14.167, 5.203], [4.802, 10.309, 12.752], [3.916, 6.489, 5.571], [10.639, 9.095, 3.64], [7.166, 9.489, 2.033], [1.254, 5.337, 12.835], [13.447, 2.532, 2.83], [2.581, 1.448, 14.491], [1.367, 9.248, 11.92], [2.623, 4.418, 8.465], [2.115, 11.967, 0.276], [13.8, 8.318, 5.195], [9.952, 1.254, 9.563], [8.52, 5.911, 2.269], [11.427, 12.271, 3.744]]}}, "run_times": ["melt and quench on a learned NEP in LAMMPS, and an anneal on PET-MAD-S 1.6, 6 runs (100 atoms): 802 to 1,980 s each on 4 vCPUs (AMD EPYC, Intel Xeon).", "r²SCAN+rVV10 relaxation in VASP, 6 runs (100 atoms): 821 to 2,317 s each on 16 vCPUs (AMD EPYC).", "r²SCAN response to a field in VASP, with no result, 3 runs: 93 to 135 s each on 16 vCPUs (AMD EPYC).", "r²SCAN+rVV10 elastic constants in VASP, 6 runs (100 atoms): 783 to 1,768 s each on 16 vCPUs (AMD EPYC, Intel Xeon).", "HSE06 levels in VASP, 4 runs (100 atoms): 175 to 292 s each on 16 vCPUs (AMD EPYC, Intel Xeon).", "r²SCAN optical spectrum in VASP, 4 runs (100 atoms): 607 to 904 s each on 16 vCPUs (AMD EPYC).", "r²SCAN response to a field in VASP (100 atoms): 2,675 s on 16 vCPUs (Intel Xeon).", "r²SCAN+rVV10 force constants in VASP (100 atoms): 665 s on 16 vCPUs (AMD EPYC)."]}